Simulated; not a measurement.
{"formula": "Fe2Ni6Rh", "space_group": "C2/m", "property": "plasma frequency and Fermi velocity", "method": {"name": "r²SCAN", "program": "The DFT code and BoltzTraP2 26.3.1", "known_error": "In our tests on 28 metals, its plasma frequencies missed the measured ones by 13% in the median and were mostly too high, most of all in the magnets Fe and FeSn, at 1.7 and 2.6 times the measured."}, "notes": ["BoltzTraP2 interpolated the bands from 4337 irreducible k-points. The sums over the Fermi surface are at 300 K, without spin–orbit coupling. The plasma frequency is Drude's, unscreened. All electrons are taken to have one mean free path λ, which isn't calculated. Correlations that make electrons heavier are left out.", "These are the figures of the magnetic order that is given, and can change much with that order.", "The remaining notes are on the crystal's structure and ground state.", "r²SCAN puts the magnetic metals Cr, Fe and Co too low in energy beside many of their compounds, so one that has been made can seem unstable, most of all where that element is among its competing phases.", "r²SCAN can give a metal moments that are too large, or that the real one lacks, and can choose the wrong order."], "caution": "The crystal's structure or ground state is in some doubt; see the notes after the results.", "values": {"plasma_frequency_eV": 5.05, "rms_fermi_velocity_1e5_m_per_s": 3.99, "resistivity_times_mean_free_path_1e-16_ohm_m2": 11.2, "lowest_plasma_frequency_eV": 4.64, "highest_plasma_frequency_eV": 5.51, "resistivity_times_mean_free_path_along_best_axis_1e-16_ohm_m2": 9.86, "resistivity_times_mean_free_path_along_worst_axis_1e-16_ohm_m2": 12.7, "spin_polarisation_of_current_percent": 74}, "structure": {"cell": {"a": 8.013, "b": 3.548, "c": 7.552, "beta": 109.14}, "sites": [["Fe", "4i", 0.3276, 0, 0.7699], ["Ni", "4i", 0.0005, 0, 0.6616], ["Ni", "4i", 0.3344, 0, 0.1152], ["Ni", "4i", 0.3349, 0, 0.4475], ["Rh", "2a", 0, 0, 0]], "relaxed_in": "r²SCAN", "starting_structure": "a calculated one from the Alexandria database"}, "ground_state": {"method": "r²SCAN", "program": "dft", "energy_above_hull_meV_per_atom": 38, "magnetic_order": "ferromagnetic"}, "notes_on_the_results": {"notes": ["The plasma frequency is 5.51 eV at 13° from [10−1], 4.97 at 17° from [101] and 4.64 along b, with a root mean square of 5.05.", "The resistivity times λ is 9.86 × 10⁻¹⁶ Ω m² at 10° from a, 11.4 along b and 12.7 at 10° from the normal to the ab plane, with a harmonic mean of 11.2.", "The mean plasma frequency is 4.71 eV for the majority spin and 1.84 eV for the minority spin, which add in squares. In these sums the two spins have 0.13 and 0.56 states per eV and atom, with root-mean-square velocities of 8.49 and 1.62 × 10⁵ m/s. With one relaxation time, the current's spin polarisation is 74%, in favour of the majority spin.", "The remaining notes are on the crystal's structure and ground state.", "The ground state leaves out spin–orbit coupling, which is strong on Rh, and can change or remove the moments, and with them the order and any gap."]}, "run_times": {"this_property": ["r²SCAN single point with band energies, 21 runs (9 atoms, 864 k-points, spin-polarised): from 22 s (bands at 394 k-points) to 40 s (bands at 382 k-points) on 16 vCPUs (AMD EPYC), summing to 12 min.", "BoltzTraP2, band interpolation and Boltzmann transport, 3 runs (9 atoms): from 32 s (16 bands, 198 irreducible k-points) to 43 s (17 bands, 1,528 irreducible k-points) on 4 vCPUs (AMD EPYC), summing to 1.9 min.", "BoltzTraP2, band interpolation and Boltzmann transport (9 atoms, 17 bands, 4,337 irreducible k-points): 2.0 min on 32 vCPUs (AMD EPYC).", "Together these used 4.3 vCPU-hours."]}}